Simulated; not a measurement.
{"formula": "CaMgCo2Ge2", "space_group": "P-3m1", "property": "Bader charges", "method": {"name": "r²SCAN, with Bader's analysis of the density", "program": "our DFT code", "known_error": "In our tests on over 100 crystals, our DFT code's and VASP's mean charges of an element differed by 0.01 e in the median, and by about 0.3 e at most, in perchlorates, where our DFT code's match a calculation with all the electrons."}, "notes": ["A Bader charge is not an oxidation state: in a salt it's usually smaller, and in an alloy it also counts how the atoms share the space.", "Our own script averages the atoms' charges, and gives any maximum of the density on a bond between two like atoms of a non-metal or metalloid to those atoms.", "Electrons between the atoms, as in an electride, count as an atom's unless the density has a maximum there.", "The remaining notes are on the crystal's structure and ground state.", "r²SCAN puts the magnetic metals Cr, Fe and Co too low in energy beside many of their compounds, so one that has been made can seem unstable, most of all where that element is among its competing phases.", "r²SCAN can give a metal moments that are too large, or that the real one lacks, and can choose the wrong order."], "caution": "The crystal's structure or ground state is in some doubt; see the notes after the results.", "values": {"mean_charges_e": {"Ca": 1.41, "Mg": 1.6, "Co": -0.54, "Ge": -0.96}, "mean_basin_volumes_Å3": {"Ca": 14.4, "Mg": 5.1, "Co": 17.0, "Ge": 24.7}}, "structure": {"cell": {"a": 4.138, "c": 6.939}, "sites": [["Ca", "1a", 0, 0, 0], ["Mg", "1b", 0, 0, 0.5], ["Co", "2d", "1/3", "2/3", 0.361], ["Ge", "2d", "1/3", "2/3", 0.7133]], "relaxed_in": "r²SCAN", "starting_structure": "a calculated one from the Alexandria database"}, "ground_state": {"method": "r²SCAN", "program": "our DFT code", "energy_above_hull_meV_per_atom": 81, "magnetic_order": "antiferromagnetic"}, "notes_on_the_results": {"notes": ["The remaining notes are on the crystal's structure and ground state.", "In its magnetic order, a distortion strains the crystal by up to 0.7% and shifts atoms by up to 0.02 Å, which is averaged out in the structure that is given."]}, "run_times": {"this_property": ["Our DFT code, r²SCAN single point with Bader charges (12 atoms, 576 k-points, spin-polarised): 58 s on 16 vCPUs (AMD EPYC)."]}}